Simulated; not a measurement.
{"formula": "GeS", "space_group": "P2_1/m", "property": "band gap", "method": {"name": "HSE06, without phonons or spin–orbit coupling, but for the values that name the coupling", "program": "dft"}, "notes": ["HSE06's band edges were sought on its k-mesh, at points where the ground state's bands lie at or near their edges, and where its own levels pointed to a narrower gap. So a place that symmetry doesn't fix is usually taken from those bands, and is only rough.", "Coordinates of k are in the reciprocal axes of the conventional cell."], "structure": {"cell": {"a": 4.495, "b": 3.636, "c": 5.639, "beta": 110.66}, "sites": [["Ge", "2e", 0.2421, 0.25, 0.389], ["S", "2e", 0.1326, 0.25, 0.7771]], "relaxed_in": "r²SCAN+rVV10", "starting_structure": "a calculated one from the Alexandria database"}, "values": {"band_gap_eV": 0.46, "gap_type": "indirect", "valence_top_at": "near k = (0.4, 0, −0.67)", "conduction_bottom_at": "zone-boundary point k = (0.5, 0, 0)", "least_direct_gap_eV": 0.82, "least_direct_gap_at": "near k = (0.43, 0, 0.23)", "band_gap_with_spin_orbit_eV": 0.46}, "measured": ["Measured on GeS (Pnma): band gap 1.65 eV.", "Measured on GeS (orthorhombic, Pnma): band gap 1.8 eV.", "Measured on GeS (Pnma): band gap 1.6 eV.", "Measured on GeS (Pnma): smallest direct gap 1.6 eV (single crystal, room-temperature absorption).", "Measured on GeS (Pnma): smallest direct gap 1.7 eV (single crystal, 20 K, photoreflectance)."], "ground_state": {"method": "r²SCAN+rVV10", "program": "dft", "energy_above_hull_meV_per_atom": 50, "band_gap_eV": 0.21, "magnetic_order": "none"}, "notes_on_the_results": {"notes": ["Spin–orbit coupling doesn't change the gap in r²SCAN on this structure, and so is taken not to change HSE06's.", "The remaining notes are on the crystal's structure and ground state.", "Another structure of this formula, a measured one (COD 2107064) in space group Pnma, whose strongest bonds, judged by their lengths, form layers, lies 30 meV per atom below the crystal."], "on_the_method": {"known_error": "In our tests on 27 semiconductors to which it gave under 1 eV, HSE06 missed the measured gap by 0.2 eV on average."}}, "run_times": {"this_property": ["HSE06 single point with band energies, 3 runs (4 atoms, 180 k-points): from 8 s (bands at 5 k-points) to 15 s (bands at 9 k-points) on 16 vCPUs (AMD EPYC), summing to 31 s.", "r²SCAN single point, 2 runs (4 atoms): 4 s (96 k-points) and 8 s (420 k-points) on 4 vCPUs (AMD EPYC).", "r²SCAN single point with band energies, 4 runs (4 atoms, 270 k-points): from 5 s (bands at 20 k-points) to 10 s (bands at 390 k-points) on 4 vCPUs (AMD EPYC), summing to 29 s.", "r²SCAN+SOC single point with band energies (4 atoms, 180 k-points, with a search for the band edges over many further k-points): 7 s on 16 vCPUs (AMD EPYC).", "Together these used 13 vCPU-minutes.", "Of these, the runs added for a study of the band edges with spin–orbit coupling (methods run: r²SCAN, r²SCAN+SOC) used 4.6 vCPU-minutes.", "A calculation may also rest on runs that weren't added for it."]}}